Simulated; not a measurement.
{"film": "amorphous In–Ga–Zn oxide (In:Ga:Zn = 5:1:3)", "defect": "one added H", "method": "Plane-wave PAW DFT in VASP 6.6.1, with the potentials In_d, Ga_d_GW, Zn, O and H, at 450 eV, in a periodic amorphous cell of about 72 metal atoms, made self-consistent at the one k-point (¼, ¼, ¼). Each run begins with a rough one in PBEsol, which in a charged cell gives a BRMIX warning, as it starts from neutral atoms. Every run is a single point at a structure that r²SCAN relaxed in our DFT code, in a cell that a learned potential had quenched. A defect's structure is a minimum from a search about one site. It needn't be the lowest there, nor its charge the stable one. The cell has one defect for about 100 O, and a uniform background cancels any charge. Its O are matched to the perfect film's by the least movement, which also names any vacant site, and a distance from the defect is from the nearest of that site and its H. r²SCAN and LAK are meta-GGAs, and HSE06 is a screened hybrid. A quadrupole coupling, as NMR sees it, is C_Q = eQV_zz/h, where V_zz is the largest principal value in size of the electric field gradient at the nucleus, with the atoms at rest and no spin. η is that tensor's asymmetry, from 0 to 1, and near 1 the sign of C_Q means little. Q is 2.85783 for ²H, −25.58 for ¹⁷O, 772 for ¹¹⁵In, 107 for ⁷¹Ga and 122 for ⁶⁷Zn, in mb (Pyykkö, Mol. Phys. 116, 1328, 2018), the last good to 8%. The cores are frozen, so their polarisation is left out. The atoms described are any H, any hydroxyl's O, the nearest metal to any H on metal and, where electrons are trapped, the nearby metal or pair of metals whose spheres gain most s electrons in r²SCAN. Beside an H, those must also match the metals that hold the electrons in our DFT code. If that leaves no O or no metal, the most changed one is added, which is that within 4 Å whose 1s level the defect moves most, up or down. In, Ga and Zn count as bonded to O within 2.65, 2.35 and 2.5 Å, and to H within 2.45, 2.2 and 2.25, and H to O within 1.3.", "film's_making": "The film is modelled by 6 cubic, periodic and stoichiometric cells of 168 atoms, with no surface and no hydrogen of their own. A learned potential cooled each from a melt, at 10 K/ps from 1,900 to 700 K, at no pressure. 2 more of this film's cells were dropped for beginning to crystallise. r²SCAN relaxed the cells to zero pressure, though a cube keeps a shear stress of about 1 GPa, and aged them: it put a vacancy (neutral, and +2) or a proton at each O, or a hydride beside each metal atom, relaxed, undid that and relaxed again, and kept any form that was over 0.04 eV lower with no O–O or metal–metal bond. A wider search can still find lower ones. A sputtered or ALD film isn't made so, and its structure may differ.", "known_errors": "Against PySCF's r²SCAN with all electrons in 11 small molecules, the gradients at In, Ga and Zn were on average 10 to 12% too small with the usual potentials, and 2 to 4% with semicore ones, which free the next s and p shells. With either they were about 4% too small at O, and 3% too large at H. In four cells of amorphous InGaZnO₄, semicore potentials raised In's by 10%, Ga's by 9% and Zn's by 4%. No value here is corrected for that. In five defects' cells with the usual potentials, a cutoff of 600 eV or four k-points moved an element's in r²SCAN by under 1% on average. No larger cell was tried, and no second code has repeated a film.", "lab_check": "Against seven measured couplings of Zn, Ga and O in crystalline oxides and hydroxides, r²SCAN's median miss was 20%, which misses our bar of 15%, LAK's 20% and HSE06's 18%. r²SCAN's were 20 to 26% too small at three Ga, 43% at the one Zn, and up to 17% too large at three O. With semicore potentials, which we tried afterwards, its median miss was 18%. We found none at In or H, or in a film.", "series": "Quadrupole couplings: added H atoms in amorphous In–Ga–Zn oxide (In:Ga:Zn = 5:1:3)", "cell": {"name": "cell 2, site 113", "atoms_with_no_defect": "In40 Ga8 Zn24 O96", "side_Å": 12.97, "film's_density_g/cm³": 6.31}, "charge": "+1", "hydrogen_is": "a hydroxyl", "atoms_within_4_Å_of_the_defect_or_described_below,_by_their_numbers_in_this_cell,_xyz_in_Å": "H 168: 0.00 0.00 0.00; O 108: 0.80 0.15 0.59; O 124: -1.04 -0.52 -1.21; In 39: -0.35 -2.40 -0.58; In 24: 0.56 2.50 -0.02; In 7: 2.49 -0.92 -0.35; In 5: -0.02 -0.62 2.64; O 139: -1.76 0.47 2.13; O 96: 0.81 1.91 -2.00; O 132: -0.63 -2.36 1.70; In 3: 0.08 0.06 -3.01; O 72: 1.21 -1.72 -2.19; O 100: -1.59 2.59 -0.03; In 10: -2.76 0.58 -1.78; O 113: 1.53 -3.03 0.32; O 129: 3.32 0.90 -1.07; Zn 61: -2.19 2.37 1.79; O 143: 0.50 1.15 3.62; O 98: -1.54 1.48 -3.29; O 148: 1.03 3.44 1.72", "about_this_form": ["A wider search in r²SCAN has since found a lower form at this site and charge."], "nuclei": [{"nucleus": "²H of atom 168", "is": "a hydroxyl's H", "neighbours_(and_how_many_O_each_metal_has)": "nearest O at 1.005 and 1.68 Å; its O has In at 2.21 Å (6 O), In at 2.33 Å (6 O), In at 2.44 Å (5 O)", "C_Q_MHz": {"r²SCAN": 0.18, "LAK": 0.178, "HSE06": 0.181}, "η": {"r²SCAN": 0.1, "LAK": 0.1, "HSE06": 0.1}}, {"nucleus": "¹⁷O of atom 108", "is": "a hydroxyl's O", "neighbours_(and_how_many_O_each_metal_has)": "In at 2.21 Å (6 O), In at 2.33 Å (6 O), In at 2.44 Å (5 O); H at 1.005 Å", "from_the_defect_Å": 1.01, "in_the_perfect_film": "In at 2.11 Å (6 O), In at 2.21 Å (6 O), In at 2.37 Å (6 O), In at 2.38 Å (5 O)", "moved_from_there_Å": 0.26, "in_the_perfect_film_in_r²SCAN": {"C_Q_MHz": 3.05, "η": 0.45}, "C_Q_MHz": {"r²SCAN": -3.75, "LAK": -4.11, "HSE06": -3.71}, "η": {"r²SCAN": 0.47, "LAK": 0.44, "HSE06": 0.47}}, {"nucleus": "¹¹⁵In of atom 39", "is": "the most changed metal within 4 Å", "neighbours": "O at 2.04, 2.10, 2.17, 2.29 and 2.34 Å; nearest metal Zn at 3.05 Å", "from_the_defect_Å": 2.49, "in_the_perfect_film": "O at 2.04, 2.12, 2.20, 2.22, 2.37 and 2.49 Å; nearest metal In at 3.05 Å", "moved_from_there_Å": 0.48, "in_the_perfect_film_in_r²SCAN": {"C_Q_MHz": 281, "η": 0.72}, "C_Q_MHz": {"r²SCAN": 300, "LAK": 296, "HSE06": 316}, "η": {"r²SCAN": 0.45, "LAK": 0.44, "HSE06": 0.47}}], "other_atoms_within_4_Å": {"columns": "the atom (and its neighbours), its distance from the defect in Å, C_Q in MHz in the perfect film in r²SCAN, the same here in r²SCAN, LAK and HSE06, and η here in r²SCAN", "rows": ["O 124 (In3) 1.68 4.90 -4.03 -3.70 -4.31 0.59", "In 24 (5 O) 2.56 -381 -359 -358 -383 0.23", "In 7 (6 O) 2.68 -178 -87 -86 -90 0.65", "In 5 (6 O) 2.71 -253 -270 -270 -285 0.35", "O 139 (In3Zn) 2.80 3.70 3.81 3.56 3.96 0.76", "O 96 (In3Zn) 2.88 -2.65 -2.55 -2.38 -2.72 0.36", "O 132 (In3Zn) 2.98 -2.31 -2.34 -2.12 -2.54 0.66", "In 3 (6 O) 3.02 -154 118 117 126 0.78", "O 72 (In3Zn2) 3.04 1.32 1.37 1.37 1.37 0.64", "O 100 (InGaZn) 3.04 3.66 3.43 3.18 3.59 0.92", "In 10 (5 O) 3.33 216 -217 -215 -231 0.90", "O 113 (In2GaZn) 3.41 -3.96 -3.65 -3.48 -3.83 0.13", "O 129 (In4) 3.60 -2.78 -2.95 -2.79 -3.12 0.37", "Zn 61 (4 O) 3.69 -16.9 -15.7 -15.8 -16.3 0.30", "O 143 (In3Zn) 3.83 3.81 3.59 3.33 3.78 0.31", "O 98 (In2Zn2) 3.92 -1.15 -1.40 -1.31 -1.47 0.29", "O 148 (In2Zn2, was InZn2) 3.98 -4.97 -4.13 -3.81 -4.36 0.29"]}, "run_times": ["r²SCAN ground state, with core levels and field gradients, in VASP, 2 runs (168 to 169 atoms): 593 to 854 s each on 16 vCPUs (AMD EPYC, Intel Xeon).", "LAK ground state, with core levels and field gradients, in VASP (169 atoms): 904 s on 16 vCPUs (Intel Xeon).", "HSE06 ground state, with core levels and field gradients, in VASP (169 atoms): 3,194 s on 16 vCPUs (Intel Xeon)."]}